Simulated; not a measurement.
{"series": "2 H, at the vacancy that O99 leaves in a stack of HfO₂/SiO₂ on Si(001), and in stacks of the same bonding, by the channel's share of Ge", "what_changes": "the channel's share of Ge", "about": "These values are gathered from the members' own records, and the series may have further members that aren't given here. A pair of members is compared in the methods that have both. The methods disagree on it if two put it in opposite orders, each by more than any stated margin, and it's otherwise too close to tell if one is within that margin. Signs are counted likewise. A percentage is null where the mean size is within the margin. Agreement between methods doesn't show that they're right.", "quantities": [{"quantity": "the binding energy against the free atoms or radicals, in eV, with the Fermi level at mid-gap in the material that each member names", "methods_and_checks": [{"for": ["0%: a vacancy of O, with Si"], "about": "Plane-wave PAW DFT, with waves that fade out about a cutoff of 510 eV and end at 561, the one k-point (¼, ¼, ¼) and 0.01 eV of Gaussian smearing. The meta-GGA r²SCAN and the screened hybrid HSE06 each relaxed all the atoms, at a fixed lattice. The learned potential PET-MAD proposed the forms. Each defect is in its lowest held charge, and a group such as OH is whole unless a note says otherwise. A layer's band edges are calculated apart, in the same functional on a k-mesh, and lined up by the potential at its inner atoms. They are the bulk material's, and lack a thin layer's confinement, though a monolayer's are those of the lone sheet. A crystal's have r²SCAN's shift from spin–orbit coupling, which nothing else has, and a glass's lie in the tails of its bands. Against 10 measured activation energies of H₂'s reaction with dangling bonds and of the H's loss, with zero-point terms, HSE06 was 0.35 eV off on average (16% of their size). That missed our marks, but beat predicting no change between like cases. The others' mean misses were: HISS 0.36 eV (17%), r²SCAN 0.39 eV (18%). At the Si and Ge of a channel, its barriers counted from H₂ in the gas were on average 0.33 eV too low (21%), and its energies to free an H atom 0.48 eV too high (18%). Some of the measured barriers count from H₂ dissolved in the oxide, which could move that first error by 0.1 eV (6%) either way. Those are all in Si, SiGe, SiC or SiO₂, and no other material's, passivant's or step's energy was checked. r²SCAN's anharmonic X–H stretches were on average 2.6% from 12 measured ones, some of them on free surfaces. That failed our check, as it did no better between like cases than predicting no change. Against 10 measured levels of dangling bonds at Si and SiC under SiO₂, HSE06 was 0.58 eV off on average (28% of the gap). That failed our check, as it did no better between like cases than predicting no change. On Si its +1/0 levels were on average 0.31 eV too low (28%), and its 0/−1 levels 0.13 eV too high (12%). On SiC those of a C adatom over a second-layer C, which may not be the measured centre, were 2.01 eV too high (62%). Against 46 measured levels of main-group defects in bulk crystals, placed in the middle of such stacks' channels, HSE06 gave a value for 43, and was 0.13 eV off on average (7% of the gap). That missed our marks, but beat predicting no change between like cases. Against 24 measured levels of transition metals placed likewise, HSE06 was 0.18 eV off on average (13% of the gap). That passed our check. Against 9 measured levels in insulators, which are less surely assigned, HSE06 gave a value for 7, and was 0.54 eV off on average (8% of the insulator's calculated gap), mostly too low. That missed our marks, but beat predicting no change between like cases. Against 36 measured valence offsets at insulators, HSE06 was 0.73 eV off on average (36% of their size), mostly too low. That missed our marks, but beat predicting no change between like cases. HSE06's isotropic hyperfine couplings were a median of 22% from 9 measured ones. That missed our marks, but beat predicting no change between like cases. For HfO₂/SiO₂ on Si(001), the HSE06 barrier for holes from Si into amorphous SiO₂, as a mean over its interfaces, is 0.61 eV (14%) under the median of 4 laboratories' measurements. For HfO₂/SiO₂ on Si(001), the HSE06 barrier for holes from amorphous HfO₂ into amorphous SiO₂, as a mean over its interfaces, is 0.54 eV (53%) under the median of 2 laboratories' measurements. For HfO₂/SiO₂ on Si(001), the HSE06 barrier for electrons from the valence edge of Si into amorphous SiO₂, as a mean over its interfaces, is 0.63 eV (15%) under the median of 2 laboratories' measurements. "}, {"for": ["25%: a vacancy of O, with Si₀.₇₅Ge₀.₂₅"], "about": "Plane-wave PAW DFT, with waves that fade out about a cutoff of 510 eV and end at 561, the one k-point (¼, ¼, ¼) and 0.01 eV of Gaussian smearing. The meta-GGA r²SCAN and the screened hybrid HSE06 each relaxed all the atoms, at a fixed lattice. The learned potential PET-MAD proposed the forms. Each defect is in its lowest held charge, and a group such as OH is whole unless a note says otherwise. A layer's band edges are calculated apart, in the same functional on a k-mesh, and lined up by the potential at its inner atoms. They are the bulk material's, and lack a thin layer's confinement, though a monolayer's are those of the lone sheet. A crystal's have r²SCAN's shift from spin–orbit coupling, which nothing else has, and a glass's lie in the tails of its bands. Against 10 measured activation energies of H₂'s reaction with dangling bonds and of the H's loss, with zero-point terms, HSE06 was 0.35 eV off on average (16% of their size). That missed our marks, but beat predicting no change between like cases. The others' mean misses were: HISS 0.36 eV (17%), r²SCAN 0.39 eV (18%). At the Si and Ge of a channel, its barriers counted from H₂ in the gas were on average 0.33 eV too low (21%), and its energies to free an H atom 0.48 eV too high (18%). Some of the measured barriers count from H₂ dissolved in the oxide, which could move that first error by 0.1 eV (6%) either way. Those are all in Si, SiGe, SiC or SiO₂, and no other material's, passivant's or step's energy was checked. r²SCAN's anharmonic X–H stretches were on average 2.6% from 12 measured ones, some of them on free surfaces. That failed our check, as it did no better between like cases than predicting no change. Against 10 measured levels of dangling bonds at Si and SiC under SiO₂, HSE06 was 0.58 eV off on average (28% of the gap). That failed our check, as it did no better between like cases than predicting no change. On Si its +1/0 levels were on average 0.31 eV too low (28%), and its 0/−1 levels 0.13 eV too high (12%). On SiC those of a C adatom over a second-layer C, which may not be the measured centre, were 2.01 eV too high (62%). Against 46 measured levels of main-group defects in bulk crystals, placed in the middle of such stacks' channels, HSE06 gave a value for 43, and was 0.13 eV off on average (7% of the gap). That missed our marks, but beat predicting no change between like cases. Against 24 measured levels of transition metals placed likewise, HSE06 was 0.18 eV off on average (13% of the gap). That passed our check. Against 9 measured levels in insulators, which are less surely assigned, HSE06 gave a value for 7, and was 0.54 eV off on average (8% of the insulator's calculated gap), mostly too low. That missed our marks, but beat predicting no change between like cases. Against 36 measured valence offsets at insulators, HSE06 was 0.73 eV off on average (36% of their size), mostly too low. That missed our marks, but beat predicting no change between like cases. HSE06's isotropic hyperfine couplings were a median of 22% from 9 measured ones. That missed our marks, but beat predicting no change between like cases. For HfO₂/SiO₂ on Si₀.₇₅Ge₀.₂₅(001), the HSE06 barrier for holes from amorphous HfO₂ into amorphous SiO₂, as a mean over its interfaces, is 0.54 eV (53%) under the median of 2 laboratories' measurements. "}], "members": [{"member": "0%: a vacancy of O, with Si", "note": "In HSE06's charge +2 the passivant has left the vacancy's neighbours, and bonds only to O106 and O107. That charge's energies and levels are those of the open vacancy with the passivant beside it. In HSE06's charge +1 the passivant has left the vacancy's neighbours, and bonds only to O106 and O107. That charge's energies and levels are those of the open vacancy with the passivant beside it. Bare: In r²SCAN the search found a lower electronic state for charge −2, whose energy is given without a relaxation of its own.", "HSE06": 4.62, "HISS": 4.77, "r²SCAN": 4.79}, {"member": "25%: a vacancy of O, with Si₀.₇₅Ge₀.₂₅", "note": "In HSE06's charge +2 the passivant has left the vacancy's neighbours, and bonds only to O107 and O97. That charge's energies and levels are those of the open vacancy with the passivant beside it. In HSE06's charge +1 the passivant has left the vacancy's neighbours, and bonds only to O107 and O97. That charge's energies and levels are those of the open vacancy with the passivant beside it.", "HSE06": 4.64, "HISS": 4.8, "r²SCAN": 4.81}], "agreement": {"margin": 0.05, "all methods": {"on_each_member's_sign": {"agree": 2, "disagree": 0}, "on_each_pair's_order": {"agree": 0, "disagree": 0, "too_close_to_tell": 1}}, "HISS against HSE06": {"on_each_member's_sign": {"agree": 2, "disagree": 0}, "on_each_pair's_order": {"agree": 0, "disagree": 0, "too_close_to_tell": 1}, "mean_difference": 0.155, "mean_absolute_difference_as_percent_of_the_mean_size": 3.3, "mean_absolute_difference_in_changes_between_members_as_percent_of_their_mean_size": null}, "r²SCAN against HSE06": {"on_each_member's_sign": {"agree": 2, "disagree": 0}, "on_each_pair's_order": {"agree": 0, "disagree": 0, "too_close_to_tell": 1}, "mean_difference": 0.17, "mean_absolute_difference_as_percent_of_the_mean_size": 3.7, "mean_absolute_difference_in_changes_between_members_as_percent_of_their_mean_size": null}}}, {"quantity": "the energy that passivation takes up, in eV, with atoms exchanged with their elements and the Fermi level at mid-gap in the material that each member names", "methods_and_checks": [{"for": ["0%: a vacancy of O, with Si"], "about": "Plane-wave PAW DFT, with waves that fade out about a cutoff of 510 eV and end at 561, the one k-point (¼, ¼, ¼) and 0.01 eV of Gaussian smearing. The meta-GGA r²SCAN and the screened hybrid HSE06 each relaxed all the atoms, at a fixed lattice. The learned potential PET-MAD proposed the forms. Each defect is in its lowest held charge, and a group such as OH is whole unless a note says otherwise. A layer's band edges are calculated apart, in the same functional on a k-mesh, and lined up by the potential at its inner atoms. They are the bulk material's, and lack a thin layer's confinement, though a monolayer's are those of the lone sheet. A crystal's have r²SCAN's shift from spin–orbit coupling, which nothing else has, and a glass's lie in the tails of its bands. Against 10 measured activation energies of H₂'s reaction with dangling bonds and of the H's loss, with zero-point terms, HSE06 was 0.35 eV off on average (16% of their size). That missed our marks, but beat predicting no change between like cases. The others' mean misses were: HISS 0.36 eV (17%), r²SCAN 0.39 eV (18%). At the Si and Ge of a channel, its barriers counted from H₂ in the gas were on average 0.33 eV too low (21%), and its energies to free an H atom 0.48 eV too high (18%). Some of the measured barriers count from H₂ dissolved in the oxide, which could move that first error by 0.1 eV (6%) either way. Those are all in Si, SiGe, SiC or SiO₂, and no other material's, passivant's or step's energy was checked. r²SCAN's anharmonic X–H stretches were on average 2.6% from 12 measured ones, some of them on free surfaces. That failed our check, as it did no better between like cases than predicting no change. Against 10 measured levels of dangling bonds at Si and SiC under SiO₂, HSE06 was 0.58 eV off on average (28% of the gap). That failed our check, as it did no better between like cases than predicting no change. On Si its +1/0 levels were on average 0.31 eV too low (28%), and its 0/−1 levels 0.13 eV too high (12%). On SiC those of a C adatom over a second-layer C, which may not be the measured centre, were 2.01 eV too high (62%). Against 46 measured levels of main-group defects in bulk crystals, placed in the middle of such stacks' channels, HSE06 gave a value for 43, and was 0.13 eV off on average (7% of the gap). That missed our marks, but beat predicting no change between like cases. Against 24 measured levels of transition metals placed likewise, HSE06 was 0.18 eV off on average (13% of the gap). That passed our check. Against 9 measured levels in insulators, which are less surely assigned, HSE06 gave a value for 7, and was 0.54 eV off on average (8% of the insulator's calculated gap), mostly too low. That missed our marks, but beat predicting no change between like cases. Against 36 measured valence offsets at insulators, HSE06 was 0.73 eV off on average (36% of their size), mostly too low. That missed our marks, but beat predicting no change between like cases. HSE06's isotropic hyperfine couplings were a median of 22% from 9 measured ones. That missed our marks, but beat predicting no change between like cases. For HfO₂/SiO₂ on Si(001), the HSE06 barrier for holes from Si into amorphous SiO₂, as a mean over its interfaces, is 0.61 eV (14%) under the median of 4 laboratories' measurements. For HfO₂/SiO₂ on Si(001), the HSE06 barrier for holes from amorphous HfO₂ into amorphous SiO₂, as a mean over its interfaces, is 0.54 eV (53%) under the median of 2 laboratories' measurements. For HfO₂/SiO₂ on Si(001), the HSE06 barrier for electrons from the valence edge of Si into amorphous SiO₂, as a mean over its interfaces, is 0.63 eV (15%) under the median of 2 laboratories' measurements. "}, {"for": ["25%: a vacancy of O, with Si₀.₇₅Ge₀.₂₅"], "about": "Plane-wave PAW DFT, with waves that fade out about a cutoff of 510 eV and end at 561, the one k-point (¼, ¼, ¼) and 0.01 eV of Gaussian smearing. The meta-GGA r²SCAN and the screened hybrid HSE06 each relaxed all the atoms, at a fixed lattice. The learned potential PET-MAD proposed the forms. Each defect is in its lowest held charge, and a group such as OH is whole unless a note says otherwise. A layer's band edges are calculated apart, in the same functional on a k-mesh, and lined up by the potential at its inner atoms. They are the bulk material's, and lack a thin layer's confinement, though a monolayer's are those of the lone sheet. A crystal's have r²SCAN's shift from spin–orbit coupling, which nothing else has, and a glass's lie in the tails of its bands. Against 10 measured activation energies of H₂'s reaction with dangling bonds and of the H's loss, with zero-point terms, HSE06 was 0.35 eV off on average (16% of their size). That missed our marks, but beat predicting no change between like cases. The others' mean misses were: HISS 0.36 eV (17%), r²SCAN 0.39 eV (18%). At the Si and Ge of a channel, its barriers counted from H₂ in the gas were on average 0.33 eV too low (21%), and its energies to free an H atom 0.48 eV too high (18%). Some of the measured barriers count from H₂ dissolved in the oxide, which could move that first error by 0.1 eV (6%) either way. Those are all in Si, SiGe, SiC or SiO₂, and no other material's, passivant's or step's energy was checked. r²SCAN's anharmonic X–H stretches were on average 2.6% from 12 measured ones, some of them on free surfaces. That failed our check, as it did no better between like cases than predicting no change. Against 10 measured levels of dangling bonds at Si and SiC under SiO₂, HSE06 was 0.58 eV off on average (28% of the gap). That failed our check, as it did no better between like cases than predicting no change. On Si its +1/0 levels were on average 0.31 eV too low (28%), and its 0/−1 levels 0.13 eV too high (12%). On SiC those of a C adatom over a second-layer C, which may not be the measured centre, were 2.01 eV too high (62%). Against 46 measured levels of main-group defects in bulk crystals, placed in the middle of such stacks' channels, HSE06 gave a value for 43, and was 0.13 eV off on average (7% of the gap). That missed our marks, but beat predicting no change between like cases. Against 24 measured levels of transition metals placed likewise, HSE06 was 0.18 eV off on average (13% of the gap). That passed our check. Against 9 measured levels in insulators, which are less surely assigned, HSE06 gave a value for 7, and was 0.54 eV off on average (8% of the insulator's calculated gap), mostly too low. That missed our marks, but beat predicting no change between like cases. Against 36 measured valence offsets at insulators, HSE06 was 0.73 eV off on average (36% of their size), mostly too low. That missed our marks, but beat predicting no change between like cases. HSE06's isotropic hyperfine couplings were a median of 22% from 9 measured ones. That missed our marks, but beat predicting no change between like cases. For HfO₂/SiO₂ on Si₀.₇₅Ge₀.₂₅(001), the HSE06 barrier for holes from amorphous HfO₂ into amorphous SiO₂, as a mean over its interfaces, is 0.54 eV (53%) under the median of 2 laboratories' measurements. "}], "members": [{"member": "0%: a vacancy of O, with Si", "note": "In HSE06's charge +2 the passivant has left the vacancy's neighbours, and bonds only to O106 and O107. That charge's energies and levels are those of the open vacancy with the passivant beside it. In HSE06's charge +1 the passivant has left the vacancy's neighbours, and bonds only to O106 and O107. That charge's energies and levels are those of the open vacancy with the passivant beside it. Bare: In r²SCAN the search found a lower electronic state for charge −2, whose energy is given without a relaxation of its own.", "HSE06": -0.09, "HISS": -0.25, "r²SCAN": -0.12}, {"member": "25%: a vacancy of O, with Si₀.₇₅Ge₀.₂₅", "note": "In HSE06's charge +2 the passivant has left the vacancy's neighbours, and bonds only to O107 and O97. That charge's energies and levels are those of the open vacancy with the passivant beside it. In HSE06's charge +1 the passivant has left the vacancy's neighbours, and bonds only to O107 and O97. That charge's energies and levels are those of the open vacancy with the passivant beside it.", "HSE06": -0.11, "HISS": -0.28, "r²SCAN": -0.14}], "agreement": {"margin": 0.05, "all methods": {"on_each_member's_sign": {"agree": 2, "disagree": 0}, "on_each_pair's_order": {"agree": 0, "disagree": 0, "too_close_to_tell": 1}}, "HISS against HSE06": {"on_each_member's_sign": {"agree": 2, "disagree": 0}, "on_each_pair's_order": {"agree": 0, "disagree": 0, "too_close_to_tell": 1}, "mean_difference": -0.165, "mean_absolute_difference_as_percent_of_the_mean_size": 165.0, "mean_absolute_difference_in_changes_between_members_as_percent_of_their_mean_size": null}, "r²SCAN against HSE06": {"on_each_member's_sign": {"agree": 2, "disagree": 0}, "on_each_pair's_order": {"agree": 0, "disagree": 0, "too_close_to_tell": 1}, "mean_difference": -0.03, "mean_absolute_difference_as_percent_of_the_mean_size": 30.0, "mean_absolute_difference_in_changes_between_members_as_percent_of_their_mean_size": null}}}, {"quantity": "the level +2/+1 with the passivant, in eV over the valence edge of the material that each member names", "methods_and_checks": [{"for": ["0%: a vacancy of O, with Si"], "about": "Plane-wave PAW DFT, with waves that fade out about a cutoff of 510 eV and end at 561, the one k-point (¼, ¼, ¼) and 0.01 eV of Gaussian smearing. The meta-GGA r²SCAN and the screened hybrid HSE06 each relaxed all the atoms, at a fixed lattice. The learned potential PET-MAD proposed the forms. Each defect is in its lowest held charge, and a group such as OH is whole unless a note says otherwise. A layer's band edges are calculated apart, in the same functional on a k-mesh, and lined up by the potential at its inner atoms. They are the bulk material's, and lack a thin layer's confinement, though a monolayer's are those of the lone sheet. A crystal's have r²SCAN's shift from spin–orbit coupling, which nothing else has, and a glass's lie in the tails of its bands. Against 10 measured activation energies of H₂'s reaction with dangling bonds and of the H's loss, with zero-point terms, HSE06 was 0.35 eV off on average (16% of their size). That missed our marks, but beat predicting no change between like cases. The others' mean misses were: HISS 0.36 eV (17%), r²SCAN 0.39 eV (18%). At the Si and Ge of a channel, its barriers counted from H₂ in the gas were on average 0.33 eV too low (21%), and its energies to free an H atom 0.48 eV too high (18%). Some of the measured barriers count from H₂ dissolved in the oxide, which could move that first error by 0.1 eV (6%) either way. Those are all in Si, SiGe, SiC or SiO₂, and no other material's, passivant's or step's energy was checked. r²SCAN's anharmonic X–H stretches were on average 2.6% from 12 measured ones, some of them on free surfaces. That failed our check, as it did no better between like cases than predicting no change. Against 10 measured levels of dangling bonds at Si and SiC under SiO₂, HSE06 was 0.58 eV off on average (28% of the gap). That failed our check, as it did no better between like cases than predicting no change. On Si its +1/0 levels were on average 0.31 eV too low (28%), and its 0/−1 levels 0.13 eV too high (12%). On SiC those of a C adatom over a second-layer C, which may not be the measured centre, were 2.01 eV too high (62%). Against 46 measured levels of main-group defects in bulk crystals, placed in the middle of such stacks' channels, HSE06 gave a value for 43, and was 0.13 eV off on average (7% of the gap). That missed our marks, but beat predicting no change between like cases. Against 24 measured levels of transition metals placed likewise, HSE06 was 0.18 eV off on average (13% of the gap). That passed our check. Against 9 measured levels in insulators, which are less surely assigned, HSE06 gave a value for 7, and was 0.54 eV off on average (8% of the insulator's calculated gap), mostly too low. That missed our marks, but beat predicting no change between like cases. Against 36 measured valence offsets at insulators, HSE06 was 0.73 eV off on average (36% of their size), mostly too low. That missed our marks, but beat predicting no change between like cases. HSE06's isotropic hyperfine couplings were a median of 22% from 9 measured ones. That missed our marks, but beat predicting no change between like cases. For HfO₂/SiO₂ on Si(001), the HSE06 barrier for holes from Si into amorphous SiO₂, as a mean over its interfaces, is 0.61 eV (14%) under the median of 4 laboratories' measurements. For HfO₂/SiO₂ on Si(001), the HSE06 barrier for holes from amorphous HfO₂ into amorphous SiO₂, as a mean over its interfaces, is 0.54 eV (53%) under the median of 2 laboratories' measurements. For HfO₂/SiO₂ on Si(001), the HSE06 barrier for electrons from the valence edge of Si into amorphous SiO₂, as a mean over its interfaces, is 0.63 eV (15%) under the median of 2 laboratories' measurements. "}, {"for": ["25%: a vacancy of O, with Si₀.₇₅Ge₀.₂₅"], "about": "Plane-wave PAW DFT, with waves that fade out about a cutoff of 510 eV and end at 561, the one k-point (¼, ¼, ¼) and 0.01 eV of Gaussian smearing. The meta-GGA r²SCAN and the screened hybrid HSE06 each relaxed all the atoms, at a fixed lattice. The learned potential PET-MAD proposed the forms. Each defect is in its lowest held charge, and a group such as OH is whole unless a note says otherwise. A layer's band edges are calculated apart, in the same functional on a k-mesh, and lined up by the potential at its inner atoms. They are the bulk material's, and lack a thin layer's confinement, though a monolayer's are those of the lone sheet. A crystal's have r²SCAN's shift from spin–orbit coupling, which nothing else has, and a glass's lie in the tails of its bands. Against 10 measured activation energies of H₂'s reaction with dangling bonds and of the H's loss, with zero-point terms, HSE06 was 0.35 eV off on average (16% of their size). That missed our marks, but beat predicting no change between like cases. The others' mean misses were: HISS 0.36 eV (17%), r²SCAN 0.39 eV (18%). At the Si and Ge of a channel, its barriers counted from H₂ in the gas were on average 0.33 eV too low (21%), and its energies to free an H atom 0.48 eV too high (18%). Some of the measured barriers count from H₂ dissolved in the oxide, which could move that first error by 0.1 eV (6%) either way. Those are all in Si, SiGe, SiC or SiO₂, and no other material's, passivant's or step's energy was checked. r²SCAN's anharmonic X–H stretches were on average 2.6% from 12 measured ones, some of them on free surfaces. That failed our check, as it did no better between like cases than predicting no change. Against 10 measured levels of dangling bonds at Si and SiC under SiO₂, HSE06 was 0.58 eV off on average (28% of the gap). That failed our check, as it did no better between like cases than predicting no change. On Si its +1/0 levels were on average 0.31 eV too low (28%), and its 0/−1 levels 0.13 eV too high (12%). On SiC those of a C adatom over a second-layer C, which may not be the measured centre, were 2.01 eV too high (62%). Against 46 measured levels of main-group defects in bulk crystals, placed in the middle of such stacks' channels, HSE06 gave a value for 43, and was 0.13 eV off on average (7% of the gap). That missed our marks, but beat predicting no change between like cases. Against 24 measured levels of transition metals placed likewise, HSE06 was 0.18 eV off on average (13% of the gap). That passed our check. Against 9 measured levels in insulators, which are less surely assigned, HSE06 gave a value for 7, and was 0.54 eV off on average (8% of the insulator's calculated gap), mostly too low. That missed our marks, but beat predicting no change between like cases. Against 36 measured valence offsets at insulators, HSE06 was 0.73 eV off on average (36% of their size), mostly too low. That missed our marks, but beat predicting no change between like cases. HSE06's isotropic hyperfine couplings were a median of 22% from 9 measured ones. That missed our marks, but beat predicting no change between like cases. For HfO₂/SiO₂ on Si₀.₇₅Ge₀.₂₅(001), the HSE06 barrier for holes from amorphous HfO₂ into amorphous SiO₂, as a mean over its interfaces, is 0.54 eV (53%) under the median of 2 laboratories' measurements. "}], "members": [{"member": "0%: a vacancy of O, with Si", "note": "In HSE06 these two charges are never the lowest together. In HSE06's charge +2 the passivant has left the vacancy's neighbours, and bonds only to O106 and O107. That charge's energies and levels are those of the open vacancy with the passivant beside it. In HSE06's charge +1 the passivant has left the vacancy's neighbours, and bonds only to O106 and O107. That charge's energies and levels are those of the open vacancy with the passivant beside it. Bare: In r²SCAN the search found a lower electronic state for charge −2, whose energy is given without a relaxation of its own.", "HSE06": 0.09, "HISS": 0.17, "TASK": 0.17, "r²SCAN": -0.14}, {"member": "25%: a vacancy of O, with Si₀.₇₅Ge₀.₂₅", "note": "In HSE06 these two charges are never the lowest together. In HSE06's charge +2 the passivant has left the vacancy's neighbours, and bonds only to O107 and O97. That charge's energies and levels are those of the open vacancy with the passivant beside it. In HSE06's charge +1 the passivant has left the vacancy's neighbours, and bonds only to O107 and O97. That charge's energies and levels are those of the open vacancy with the passivant beside it.", "HSE06": 0.0, "HISS": 0.03, "TASK": 0.01, "r²SCAN": -0.24}], "agreement": {"margin": 0.05, "HISS against HSE06": {"on_each_member's_sign": {"agree": 1, "disagree": 0, "too_close_to_tell": 1}, "on_each_pair's_order": {"agree": 1, "disagree": 0}, "mean_difference": 0.055, "mean_absolute_difference_as_percent_of_the_mean_size": null, "mean_absolute_difference_in_changes_between_members_as_percent_of_their_mean_size": 55.6}, "TASK against HSE06": {"on_each_member's_sign": {"agree": 1, "disagree": 0, "too_close_to_tell": 1}, "on_each_pair's_order": {"agree": 1, "disagree": 0}, "mean_difference": 0.045, "mean_absolute_difference_as_percent_of_the_mean_size": null, "mean_absolute_difference_in_changes_between_members_as_percent_of_their_mean_size": 77.8}, "r²SCAN against HSE06": {"on_each_member's_sign": {"agree": 0, "disagree": 1, "too_close_to_tell": 1}, "on_each_pair's_order": {"agree": 1, "disagree": 0}, "mean_difference": -0.235, "mean_absolute_difference_as_percent_of_the_mean_size": null, "mean_absolute_difference_in_changes_between_members_as_percent_of_their_mean_size": 11.1}}}, {"quantity": "the level +2/0 with the passivant, in eV over the valence edge of the material that each member names", "methods_and_checks": [{"for": ["0%: a vacancy of O, with Si"], "about": "Plane-wave PAW DFT, with waves that fade out about a cutoff of 510 eV and end at 561, the one k-point (¼, ¼, ¼) and 0.01 eV of Gaussian smearing. The meta-GGA r²SCAN and the screened hybrid HSE06 each relaxed all the atoms, at a fixed lattice. The learned potential PET-MAD proposed the forms. Each defect is in its lowest held charge, and a group such as OH is whole unless a note says otherwise. A layer's band edges are calculated apart, in the same functional on a k-mesh, and lined up by the potential at its inner atoms. They are the bulk material's, and lack a thin layer's confinement, though a monolayer's are those of the lone sheet. A crystal's have r²SCAN's shift from spin–orbit coupling, which nothing else has, and a glass's lie in the tails of its bands. Against 10 measured activation energies of H₂'s reaction with dangling bonds and of the H's loss, with zero-point terms, HSE06 was 0.35 eV off on average (16% of their size). That missed our marks, but beat predicting no change between like cases. The others' mean misses were: HISS 0.36 eV (17%), r²SCAN 0.39 eV (18%). At the Si and Ge of a channel, its barriers counted from H₂ in the gas were on average 0.33 eV too low (21%), and its energies to free an H atom 0.48 eV too high (18%). Some of the measured barriers count from H₂ dissolved in the oxide, which could move that first error by 0.1 eV (6%) either way. Those are all in Si, SiGe, SiC or SiO₂, and no other material's, passivant's or step's energy was checked. r²SCAN's anharmonic X–H stretches were on average 2.6% from 12 measured ones, some of them on free surfaces. That failed our check, as it did no better between like cases than predicting no change. Against 10 measured levels of dangling bonds at Si and SiC under SiO₂, HSE06 was 0.58 eV off on average (28% of the gap). That failed our check, as it did no better between like cases than predicting no change. On Si its +1/0 levels were on average 0.31 eV too low (28%), and its 0/−1 levels 0.13 eV too high (12%). On SiC those of a C adatom over a second-layer C, which may not be the measured centre, were 2.01 eV too high (62%). Against 46 measured levels of main-group defects in bulk crystals, placed in the middle of such stacks' channels, HSE06 gave a value for 43, and was 0.13 eV off on average (7% of the gap). That missed our marks, but beat predicting no change between like cases. Against 24 measured levels of transition metals placed likewise, HSE06 was 0.18 eV off on average (13% of the gap). That passed our check. Against 9 measured levels in insulators, which are less surely assigned, HSE06 gave a value for 7, and was 0.54 eV off on average (8% of the insulator's calculated gap), mostly too low. That missed our marks, but beat predicting no change between like cases. Against 36 measured valence offsets at insulators, HSE06 was 0.73 eV off on average (36% of their size), mostly too low. That missed our marks, but beat predicting no change between like cases. HSE06's isotropic hyperfine couplings were a median of 22% from 9 measured ones. That missed our marks, but beat predicting no change between like cases. For HfO₂/SiO₂ on Si(001), the HSE06 barrier for holes from Si into amorphous SiO₂, as a mean over its interfaces, is 0.61 eV (14%) under the median of 4 laboratories' measurements. For HfO₂/SiO₂ on Si(001), the HSE06 barrier for holes from amorphous HfO₂ into amorphous SiO₂, as a mean over its interfaces, is 0.54 eV (53%) under the median of 2 laboratories' measurements. For HfO₂/SiO₂ on Si(001), the HSE06 barrier for electrons from the valence edge of Si into amorphous SiO₂, as a mean over its interfaces, is 0.63 eV (15%) under the median of 2 laboratories' measurements. "}, {"for": ["25%: a vacancy of O, with Si₀.₇₅Ge₀.₂₅"], "about": "Plane-wave PAW DFT, with waves that fade out about a cutoff of 510 eV and end at 561, the one k-point (¼, ¼, ¼) and 0.01 eV of Gaussian smearing. The meta-GGA r²SCAN and the screened hybrid HSE06 each relaxed all the atoms, at a fixed lattice. The learned potential PET-MAD proposed the forms. Each defect is in its lowest held charge, and a group such as OH is whole unless a note says otherwise. A layer's band edges are calculated apart, in the same functional on a k-mesh, and lined up by the potential at its inner atoms. They are the bulk material's, and lack a thin layer's confinement, though a monolayer's are those of the lone sheet. A crystal's have r²SCAN's shift from spin–orbit coupling, which nothing else has, and a glass's lie in the tails of its bands. Against 10 measured activation energies of H₂'s reaction with dangling bonds and of the H's loss, with zero-point terms, HSE06 was 0.35 eV off on average (16% of their size). That missed our marks, but beat predicting no change between like cases. The others' mean misses were: HISS 0.36 eV (17%), r²SCAN 0.39 eV (18%). At the Si and Ge of a channel, its barriers counted from H₂ in the gas were on average 0.33 eV too low (21%), and its energies to free an H atom 0.48 eV too high (18%). Some of the measured barriers count from H₂ dissolved in the oxide, which could move that first error by 0.1 eV (6%) either way. Those are all in Si, SiGe, SiC or SiO₂, and no other material's, passivant's or step's energy was checked. r²SCAN's anharmonic X–H stretches were on average 2.6% from 12 measured ones, some of them on free surfaces. That failed our check, as it did no better between like cases than predicting no change. Against 10 measured levels of dangling bonds at Si and SiC under SiO₂, HSE06 was 0.58 eV off on average (28% of the gap). That failed our check, as it did no better between like cases than predicting no change. On Si its +1/0 levels were on average 0.31 eV too low (28%), and its 0/−1 levels 0.13 eV too high (12%). On SiC those of a C adatom over a second-layer C, which may not be the measured centre, were 2.01 eV too high (62%). Against 46 measured levels of main-group defects in bulk crystals, placed in the middle of such stacks' channels, HSE06 gave a value for 43, and was 0.13 eV off on average (7% of the gap). That missed our marks, but beat predicting no change between like cases. Against 24 measured levels of transition metals placed likewise, HSE06 was 0.18 eV off on average (13% of the gap). That passed our check. Against 9 measured levels in insulators, which are less surely assigned, HSE06 gave a value for 7, and was 0.54 eV off on average (8% of the insulator's calculated gap), mostly too low. That missed our marks, but beat predicting no change between like cases. Against 36 measured valence offsets at insulators, HSE06 was 0.73 eV off on average (36% of their size), mostly too low. That missed our marks, but beat predicting no change between like cases. HSE06's isotropic hyperfine couplings were a median of 22% from 9 measured ones. That missed our marks, but beat predicting no change between like cases. For HfO₂/SiO₂ on Si₀.₇₅Ge₀.₂₅(001), the HSE06 barrier for holes from amorphous HfO₂ into amorphous SiO₂, as a mean over its interfaces, is 0.54 eV (53%) under the median of 2 laboratories' measurements. "}], "members": [{"member": "0%: a vacancy of O, with Si", "note": "In HSE06's charge +2 the passivant has left the vacancy's neighbours, and bonds only to O106 and O107. That charge's energies and levels are those of the open vacancy with the passivant beside it. In HSE06's charge +1 the passivant has left the vacancy's neighbours, and bonds only to O106 and O107. That charge's energies and levels are those of the open vacancy with the passivant beside it. Bare: In r²SCAN the search found a lower electronic state for charge −2, whose energy is given without a relaxation of its own.", "HSE06": -1.02, "HISS": -1.0, "TASK": -1.47, "r²SCAN": -1.35}, {"member": "25%: a vacancy of O, with Si₀.₇₅Ge₀.₂₅", "note": "In HSE06's charge +2 the passivant has left the vacancy's neighbours, and bonds only to O107 and O97. That charge's energies and levels are those of the open vacancy with the passivant beside it. In HSE06's charge +1 the passivant has left the vacancy's neighbours, and bonds only to O107 and O97. That charge's energies and levels are those of the open vacancy with the passivant beside it.", "HSE06": -1.18, "HISS": -1.16, "TASK": -1.78, "r²SCAN": -1.52}], "agreement": {"margin": 0.05, "HISS against HSE06": {"on_each_member's_sign": {"agree": 2, "disagree": 0}, "on_each_pair's_order": {"agree": 1, "disagree": 0}, "mean_difference": 0.02, "mean_absolute_difference_as_percent_of_the_mean_size": 1.8, "mean_absolute_difference_in_changes_between_members_as_percent_of_their_mean_size": 0.0}, "TASK against HSE06": {"on_each_member's_sign": {"agree": 2, "disagree": 0}, "on_each_pair's_order": {"agree": 1, "disagree": 0}, "mean_difference": -0.525, "mean_absolute_difference_as_percent_of_the_mean_size": 47.7, "mean_absolute_difference_in_changes_between_members_as_percent_of_their_mean_size": 93.8}, "r²SCAN against HSE06": {"on_each_member's_sign": {"agree": 2, "disagree": 0}, "on_each_pair's_order": {"agree": 1, "disagree": 0}, "mean_difference": -0.335, "mean_absolute_difference_as_percent_of_the_mean_size": 30.5, "mean_absolute_difference_in_changes_between_members_as_percent_of_their_mean_size": 6.3}}}, {"quantity": "the level +1/0 with the passivant, in eV over the valence edge of the material that each member names", "methods_and_checks": [{"for": ["0%: a vacancy of O, with Si"], "about": "Plane-wave PAW DFT, with waves that fade out about a cutoff of 510 eV and end at 561, the one k-point (¼, ¼, ¼) and 0.01 eV of Gaussian smearing. The meta-GGA r²SCAN and the screened hybrid HSE06 each relaxed all the atoms, at a fixed lattice. The learned potential PET-MAD proposed the forms. Each defect is in its lowest held charge, and a group such as OH is whole unless a note says otherwise. A layer's band edges are calculated apart, in the same functional on a k-mesh, and lined up by the potential at its inner atoms. They are the bulk material's, and lack a thin layer's confinement, though a monolayer's are those of the lone sheet. A crystal's have r²SCAN's shift from spin–orbit coupling, which nothing else has, and a glass's lie in the tails of its bands. Against 10 measured activation energies of H₂'s reaction with dangling bonds and of the H's loss, with zero-point terms, HSE06 was 0.35 eV off on average (16% of their size). That missed our marks, but beat predicting no change between like cases. The others' mean misses were: HISS 0.36 eV (17%), r²SCAN 0.39 eV (18%). At the Si and Ge of a channel, its barriers counted from H₂ in the gas were on average 0.33 eV too low (21%), and its energies to free an H atom 0.48 eV too high (18%). Some of the measured barriers count from H₂ dissolved in the oxide, which could move that first error by 0.1 eV (6%) either way. Those are all in Si, SiGe, SiC or SiO₂, and no other material's, passivant's or step's energy was checked. r²SCAN's anharmonic X–H stretches were on average 2.6% from 12 measured ones, some of them on free surfaces. That failed our check, as it did no better between like cases than predicting no change. Against 10 measured levels of dangling bonds at Si and SiC under SiO₂, HSE06 was 0.58 eV off on average (28% of the gap). That failed our check, as it did no better between like cases than predicting no change. On Si its +1/0 levels were on average 0.31 eV too low (28%), and its 0/−1 levels 0.13 eV too high (12%). On SiC those of a C adatom over a second-layer C, which may not be the measured centre, were 2.01 eV too high (62%). Against 46 measured levels of main-group defects in bulk crystals, placed in the middle of such stacks' channels, HSE06 gave a value for 43, and was 0.13 eV off on average (7% of the gap). That missed our marks, but beat predicting no change between like cases. Against 24 measured levels of transition metals placed likewise, HSE06 was 0.18 eV off on average (13% of the gap). That passed our check. Against 9 measured levels in insulators, which are less surely assigned, HSE06 gave a value for 7, and was 0.54 eV off on average (8% of the insulator's calculated gap), mostly too low. That missed our marks, but beat predicting no change between like cases. Against 36 measured valence offsets at insulators, HSE06 was 0.73 eV off on average (36% of their size), mostly too low. That missed our marks, but beat predicting no change between like cases. HSE06's isotropic hyperfine couplings were a median of 22% from 9 measured ones. That missed our marks, but beat predicting no change between like cases. For HfO₂/SiO₂ on Si(001), the HSE06 barrier for holes from Si into amorphous SiO₂, as a mean over its interfaces, is 0.61 eV (14%) under the median of 4 laboratories' measurements. For HfO₂/SiO₂ on Si(001), the HSE06 barrier for holes from amorphous HfO₂ into amorphous SiO₂, as a mean over its interfaces, is 0.54 eV (53%) under the median of 2 laboratories' measurements. For HfO₂/SiO₂ on Si(001), the HSE06 barrier for electrons from the valence edge of Si into amorphous SiO₂, as a mean over its interfaces, is 0.63 eV (15%) under the median of 2 laboratories' measurements. "}, {"for": ["25%: a vacancy of O, with Si₀.₇₅Ge₀.₂₅"], "about": "Plane-wave PAW DFT, with waves that fade out about a cutoff of 510 eV and end at 561, the one k-point (¼, ¼, ¼) and 0.01 eV of Gaussian smearing. The meta-GGA r²SCAN and the screened hybrid HSE06 each relaxed all the atoms, at a fixed lattice. The learned potential PET-MAD proposed the forms. Each defect is in its lowest held charge, and a group such as OH is whole unless a note says otherwise. A layer's band edges are calculated apart, in the same functional on a k-mesh, and lined up by the potential at its inner atoms. They are the bulk material's, and lack a thin layer's confinement, though a monolayer's are those of the lone sheet. A crystal's have r²SCAN's shift from spin–orbit coupling, which nothing else has, and a glass's lie in the tails of its bands. Against 10 measured activation energies of H₂'s reaction with dangling bonds and of the H's loss, with zero-point terms, HSE06 was 0.35 eV off on average (16% of their size). That missed our marks, but beat predicting no change between like cases. The others' mean misses were: HISS 0.36 eV (17%), r²SCAN 0.39 eV (18%). At the Si and Ge of a channel, its barriers counted from H₂ in the gas were on average 0.33 eV too low (21%), and its energies to free an H atom 0.48 eV too high (18%). Some of the measured barriers count from H₂ dissolved in the oxide, which could move that first error by 0.1 eV (6%) either way. Those are all in Si, SiGe, SiC or SiO₂, and no other material's, passivant's or step's energy was checked. r²SCAN's anharmonic X–H stretches were on average 2.6% from 12 measured ones, some of them on free surfaces. That failed our check, as it did no better between like cases than predicting no change. Against 10 measured levels of dangling bonds at Si and SiC under SiO₂, HSE06 was 0.58 eV off on average (28% of the gap). That failed our check, as it did no better between like cases than predicting no change. On Si its +1/0 levels were on average 0.31 eV too low (28%), and its 0/−1 levels 0.13 eV too high (12%). On SiC those of a C adatom over a second-layer C, which may not be the measured centre, were 2.01 eV too high (62%). Against 46 measured levels of main-group defects in bulk crystals, placed in the middle of such stacks' channels, HSE06 gave a value for 43, and was 0.13 eV off on average (7% of the gap). That missed our marks, but beat predicting no change between like cases. Against 24 measured levels of transition metals placed likewise, HSE06 was 0.18 eV off on average (13% of the gap). That passed our check. Against 9 measured levels in insulators, which are less surely assigned, HSE06 gave a value for 7, and was 0.54 eV off on average (8% of the insulator's calculated gap), mostly too low. That missed our marks, but beat predicting no change between like cases. Against 36 measured valence offsets at insulators, HSE06 was 0.73 eV off on average (36% of their size), mostly too low. That missed our marks, but beat predicting no change between like cases. HSE06's isotropic hyperfine couplings were a median of 22% from 9 measured ones. That missed our marks, but beat predicting no change between like cases. For HfO₂/SiO₂ on Si₀.₇₅Ge₀.₂₅(001), the HSE06 barrier for holes from amorphous HfO₂ into amorphous SiO₂, as a mean over its interfaces, is 0.54 eV (53%) under the median of 2 laboratories' measurements. "}], "members": [{"member": "0%: a vacancy of O, with Si", "note": "In HSE06 these two charges are never the lowest together. In HSE06's charge +2 the passivant has left the vacancy's neighbours, and bonds only to O106 and O107. That charge's energies and levels are those of the open vacancy with the passivant beside it. In HSE06's charge +1 the passivant has left the vacancy's neighbours, and bonds only to O106 and O107. That charge's energies and levels are those of the open vacancy with the passivant beside it. Bare: In r²SCAN the search found a lower electronic state for charge −2, whose energy is given without a relaxation of its own.", "HSE06": -2.13, "HISS": -2.18, "TASK": -3.12, "r²SCAN": -2.55}, {"member": "25%: a vacancy of O, with Si₀.₇₅Ge₀.₂₅", "note": "In HSE06 these two charges are never the lowest together. In HSE06's charge +2 the passivant has left the vacancy's neighbours, and bonds only to O107 and O97. That charge's energies and levels are those of the open vacancy with the passivant beside it. In HSE06's charge +1 the passivant has left the vacancy's neighbours, and bonds only to O107 and O97. That charge's energies and levels are those of the open vacancy with the passivant beside it.", "HSE06": -2.36, "HISS": -2.35, "TASK": -3.58, "r²SCAN": -2.8}], "agreement": {"margin": 0.05, "HISS against HSE06": {"on_each_member's_sign": {"agree": 2, "disagree": 0}, "on_each_pair's_order": {"agree": 1, "disagree": 0}, "mean_difference": -0.02, "mean_absolute_difference_as_percent_of_the_mean_size": 1.3, "mean_absolute_difference_in_changes_between_members_as_percent_of_their_mean_size": 26.1}, "TASK against HSE06": {"on_each_member's_sign": {"agree": 2, "disagree": 0}, "on_each_pair's_order": {"agree": 1, "disagree": 0}, "mean_difference": -1.11, "mean_absolute_difference_as_percent_of_the_mean_size": 49.2, "mean_absolute_difference_in_changes_between_members_as_percent_of_their_mean_size": 100.0}, "r²SCAN against HSE06": {"on_each_member's_sign": {"agree": 2, "disagree": 0}, "on_each_pair's_order": {"agree": 1, "disagree": 0}, "mean_difference": -0.43, "mean_absolute_difference_as_percent_of_the_mean_size": 19.2, "mean_absolute_difference_in_changes_between_members_as_percent_of_their_mean_size": 8.7}}}]}